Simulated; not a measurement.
{"formula": "LuSb2O4I", "space_group": "P4/mmm", "property": "spin–orbit splittings at the band edges", "method": {"name": "r²SCAN with spin–orbit coupling", "program": "dft", "known_error": "In our tests on 11 semiconductors with no atom heavier than tellurium, r²SCAN's split-off energies were typically 5% under the measured ones (in Carrier and Wei, arXiv:cond-mat/0403409), while its gaps are usually too narrow, and its spin splittings have had only one test against measurement (Sakano et al., arXiv:1205.3005)."}, "notes": ["The bands, and so the gap, were made self-consistent with spin–orbit coupling, with no atom moved.", "The crystal has an inversion, which with time reversal keeps every level twofold, so no band's spins are split.", "r²SCAN puts lutetium's filled 4f level too high, so it may form the valence top here or mix into it, where a real crystal's doesn't.", "The remaining notes are on the crystal's structure and ground state.", "With spin–orbit coupling a gap in r²SCAN is usually too narrow, so it needn't be nearer the real one than the gap without."], "values": {"r²SCAN_gap_without_the_coupling_eV": 1.03, "r²SCAN_gap_with_the_coupling_eV": 0.91, "valence_top_at": "R", "conduction_bottom_at": "Γ", "valence_spin_splitting_meV": 0, "valence_spin_splitting_coefficient_α_eV_Å": 0, "conduction_spin_splitting_meV": 0, "conduction_spin_splitting_coefficient_α_eV_Å": 0}, "structure": {"cell": {"a": 3.79, "c": 9.497}, "sites": [["Lu", "1a", 0, 0, 0], ["Sb", "2h", 0.5, 0.5, 0.2525], ["O", "4i", 0, 0.5, 0.1429], ["I", "1b", 0, 0, 0.5]], "relaxed_in": "r²SCAN", "starting_structure": "a calculated one from the Alexandria database"}, "ground_state": {"method": "r²SCAN", "program": "dft", "energy_above_hull_meV_per_atom": 19, "magnetic_order": "none"}, "notes_on_the_results": {"notes": ["Without the coupling, neither edge is a threefold level that lies clear of the other bands, so no split-off energy is given.", "The remaining notes are on the crystal's structure and ground state.", "At its size, the gap in r²SCAN is typically 20 to 40% too narrow, by our tests, and can be under half the real one."]}, "run_times": {"this_property": ["r²SCAN+SOC single point with band energies (8 atoms, 72 k-points, with a search for the band edges over many further k-points): 14 s on 16 vCPUs (Intel Xeon)."]}}